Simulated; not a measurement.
{"formula": "La4AuSeS2", "space_group": "P2/m", "property": "orbital make-up of the electronic states", "method": {"name": "r²SCAN+rVV10, with Löwdin's projections of the states", "program": "our DFT code", "known_error": "In our tests on 61 crystals, our DFT code and VASP agreed within 0.05 eV on a centre and 1 point on a share nine times in ten, but another choice of orbitals often changes a share by 10 to 60% of itself, and typically moves a centre by 0.1 eV, or by 0.3 for an early metal's d and 0.7 for a metal's p."}, "notes": ["Our DFT code projects the states on free atoms' orbitals, made orthogonal by Löwdin's method, and our own script averages over energy, so counts and shares are approximate.", "A shell's centre is the mean energy of the middle 80% of its filled states, over all its element's atoms, and its marks are the means around their 10% and 90% points. Its count includes its share of the bonds, so a formally empty shell has one too.", "Energies are from the Fermi level, and states are counted down to −12 eV, or −17 for La 5d, Se 4p and S 3p. A shell may have gaps between its marks, so its centre is a mean and needn't be a level. Weight in a distant band can pull a mark far out, and the centre too.", "Densities of states are of both spins, and are converged to about 5%, except beside narrow peaks and in dips. Those at the Fermi level are averaged over about 0.1 eV, so beside a steep edge they take in its tail.", "The rest of the states lies in shells that aren't named, such as most elements' outer s, or in no orbital, as between the atoms. Most metals' empty p shells aren't projected on, so their neighbours' counts and shares take in part of that weight.", "The d shell of La is wide enough to take in part of the neighbours' states, so its weight in the filled states and at the Fermi level can be too high.", "The f shell of La is empty in the free atom, so its count is mixed in from other states, and its weight in the filled states and at the Fermi level depends much on the projection.", "These states are calculated without spin–orbit coupling, which would split Au 5d and Se 4p."], "values": {"filled_shells": {"La 5d": {"electrons_per_atom": 2.2, "centre_eV": -2.78, "lower_mark_eV": null, "upper_mark_eV": -0.2}, "La 4f": {"electrons_per_atom": 0.2, "centre_eV": -2.72, "lower_mark_eV": -4.9, "upper_mark_eV": -0.1}, "Au 5d": {"electrons_per_atom": 9.5, "centre_eV": -5.18, "lower_mark_eV": -5.4, "upper_mark_eV": -4.7}, "Se 4p": {"electrons_per_atom": 4.4, "centre_eV": -4.02, "lower_mark_eV": -5.0, "upper_mark_eV": -3.5}, "S 3p": {"electrons_per_atom": 4.5, "centre_eV": -4.47, "lower_mark_eV": -5.3, "upper_mark_eV": -3.7}}, "states_at_the_fermi_level_per_eV_per_atom": 0.79, "mean_states_per_eV_per_atom_in_ranges_from_the_fermi_level": {"−1.5 to 0 eV": 0.42, "−0.3 to 0 eV": 0.69, "0 to 0.3 eV": 0.55, "0 to 1.5 eV": 0.86}, "shares_at_the_fermi_level_percent": {"La 5d": 69, "La 4f": 10, "S 3p": 4, "Se 4p": 1, "Au 5d": 1, "the rest": 15}, "states_at_the_fermi_level_per_eV_per_atom_of_its_element": {"La 5d": 1.09, "La 4f": 0.15, "Au 5d": 0.069, "Se 4p": 0.075, "S 3p": 0.12}}, "structure": {"cell": {"a": 7.398, "b": 4.208, "c": 7.389, "beta": 109.37}, "sites": [["La", "2m", 0.2478, 0, 0.7351], ["La", "2n", 0.2541, 0.5, 0.2608], ["Au", "1a", 0, 0, 0], ["Se", "1e", 0.5, 0.5, 0], ["S", "1f", 0, 0.5, 0.5], ["S", "1g", 0.5, 0, 0.5]], "relaxed_in": "r²SCAN+rVV10", "starting_structure": "a calculated one from the Alexandria database"}, "ground_state": {"method": "r²SCAN+rVV10", "program": "our DFT code", "energy_above_hull_meV_per_atom": 52, "magnetic_order": "none"}, "notes_on_the_results": {"notes": ["Part of La 5d lies far down, among the s bands, which pull its lower mark down to −7.7 eV, so that isn't given as a value.", "Within 1.5 eV of the Fermi level the density of states, per eV and atom and averaged over about 0.1 eV, is highest (1.78) at the upper end of that range. Unaveraged, it is under 0.002, as in a gap or a very light band, from about −3.17 to −1.07 eV."]}, "run_times": {"this_property": ["Our DFT code, r²SCAN+rVV10 single point with density of states (8 atoms, 225 k-points, 1,600-point k-mesh for the density of states): 44 s on 16 vCPUs (AMD EPYC)."]}}